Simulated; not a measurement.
{"formula": "Rb2NaSnOF5", "space_group": "I4mm", "property": "band gap", "method": {"name": "HSE06, without phonons or spin–orbit coupling, but for the values that name the coupling", "program": "dft", "known_error": "In our tests on crystals other than halides to which it gave 4 to 6 eV, HSE06 missed 14 measured band gaps by 0.4 eV on average, nearly always too narrow, and 28 edges of absorption by as much, either way."}, "notes": ["The change that spin–orbit coupling makes to the gap is from HSE06 made self-consistent with it."], "values": {"band_gap_eV": 4.62, "gap_type": "direct", "valence_top_at": "Γ", "conduction_bottom_at": "Γ", "least_direct_gap_eV": 4.62, "band_gap_with_spin_orbit_eV": 4.62, "least_direct_gap_with_spin_orbit_eV": 4.62}, "structure": {"cell": {"a": 6.066, "c": 8.864}, "sites": [["Rb", "4b", 0, 0.5, 0], ["Na", "2a", 0, 0, 0.227], ["Sn", "2a", 0, 0, 0.7635], ["O", "2a", 0, 0, 0.9771], ["F", "2a", 0, 0, 0.535], ["F", "8c", 0.2364, 0.2364, 0.7383]], "relaxed_in": "r²SCAN", "starting_structure": "a calculated one from the Open Quantum Materials Database"}, "ground_state": {"method": "r²SCAN", "program": "dft", "energy_above_hull_meV_per_atom": 53, "band_gap_eV": 3.51, "band_gap_with_spin_orbit_eV": 3.5, "magnetic_order": "none"}, "run_times": {"this_property": ["HSE06 single point with band energies (10 atoms, 3×3×3 k-mesh, bands at 4 k-points): 16 s on 16 vCPUs (Intel Xeon).", "HSE06 single point (10 atoms, 3×3×3 k-mesh): 10 s on 16 vCPUs (Intel Xeon).", "HSE06+SOC single point (10 atoms, 3×3×3 k-mesh): 64 s on 16 vCPUs (Intel Xeon).", "Together these used 24 vCPU-minutes."]}}